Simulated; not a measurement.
{"formula": "Ba3Mg4", "space_group": "I4/mmm", "property": "electric field gradients and quadrupole couplings", "method": {"name": "r²SCAN", "program": "dft", "known_error": "In our tests on 74 crystals, 83 quadrupole couplings of various elements lay typically 10% from the measured ones, and within 25% four times in five, though small ones can be far off."}, "notes": ["The gradients are for atoms at rest. Vzz is the tensor's principal value of largest size. A coupling is the size of eQVzz/h, for the isotope's tabulated quadrupole moment Q (Stone, IAEA, INDC(NDS)-0833, 2021). A site's number counts its element's sites in the structure's order."], "caution": "Some of these results are doubtful; see the notes after them.", "structure": {"cell": {"a": 4.044, "c": 33.637}, "sites": [["Ba", "2a", 0, 0, 0], ["Ba", "4e", 0, 0, 0.3079], ["Mg", "4e", 0, 0, 0.1167], ["Mg", "4e", 0, 0, 0.4233]], "relaxed_in": "r²SCAN", "starting_structure": "a calculated one from the Alexandria database"}, "values": {"sites": {"Ba1": {"Vzz_1e21_V_per_m2": -8.7, "asymmetry": 0.0, "isotope": "137Ba", "quadrupole_coupling_size_MHz": 49.6, "highest_NQR_line_MHz": 24.8}, "Ba2": {"Vzz_1e21_V_per_m2": -8.51, "asymmetry": 0.0, "isotope": "137Ba", "quadrupole_coupling_size_MHz": 48.6, "highest_NQR_line_MHz": 24.3}, "Mg1": {"Vzz_1e21_V_per_m2": 0.03}, "Mg2": {"Vzz_1e21_V_per_m2": 0.17, "asymmetry": 0.0, "Vzz_axis": "along c", "isotope": "25Mg", "quadrupole_coupling_size_MHz": 0.81, "highest_NQR_line_MHz": 0.243}}}, "ground_state": {"method": "r²SCAN", "program": "dft", "energy_above_hull_meV_per_atom": 97, "magnetic_order": "none"}, "notes_on_the_results": {"notes": ["At Ba1 and Ba2, a coarser mesh of k-points may change the gradient by up to a quarter, or by 0.04 × 10²¹ V/m² where it is small.", "At Mg1 the asymmetry comes out as 0.00, with Vzz along c, and 25Mg's coupling and highest NQR line as 0.133 and 0.04 MHz. Only Vzz is given as a value, and it shows only that the gradient is near zero, since in a metal so small a one may be mostly the k-mesh's noise.", "The remaining notes are on the crystal's structure and ground state.", "No moments are counted, by the atomic spheres and the net moment, but the run that gives the ground state's energy is spin-polarised, which the real crystal may not be. Its spin density's absolute value adds up to 0.18 μB per atom. Other results here may be for a state without spin."]}, "run_times": {"this_property": ["r²SCAN single point with electric field gradients (7 atoms, 1,600 k-points): 7 s on 16 vCPUs (AMD EPYC).", "r²SCAN single point with electric field gradients (7 atoms, 676 k-points): 33 s on 4 vCPUs (Intel Xeon).", "Together these used 4.1 vCPU-minutes."]}}